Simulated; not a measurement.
{"formula": "Ti6PdSn2", "space_group": "P-62m", "property": "magnetic ground state among collinear orders", "method": {"name": "r²SCAN", "program": "dft", "known_error": "On metals with no moment on V to Ni or in an f shell in our tests, it told rightly whether a magnet has a net moment or is an antiferromagnet in 4 of 7, gave moments to 7 of 18 that have no magnetic order, and made weak magnets' moments several times too large. Its competing phases and elements may have used any of our builds. Put on one zero, their energies agreed within 0.13 meV per atom in nine of ten, but about one magnetic run in fifty ended in another state."}, "notes": ["The moments are spins alone, and a site's is that within a sphere whose radius is about 0.4 of its atom's shortest bond.", "A label such as Ti1 counts that element's sites, in the structure's order.", "The values with spin–orbit coupling rest on a further run, with no atom moved and the spins started along c. All the others leave it out.", "r²SCAN can give a metal moments that are too large, or that the real one lacks, and can choose the wrong order."], "caution": "Some of these results are doubtful; see the notes after them.", "structure": {"cell": {"a": 7.559, "c": 3.315}, "sites": [["Ti", "3f", 0.3918, 0, 0], ["Ti", "3g", 0.7427, 0, 0.5], ["Pd", "1a", 0, 0, 0], ["Sn", "2d", "1/3", "2/3", 0.5]], "relaxed_in": "r²SCAN", "starting_structure": "a calculated one from the Alexandria database"}, "values": {"magnetic_order": "antiferromagnetic", "kind_of_order_is_decided_in_this_method": true, "net_moment_μB_per_formula_unit": 0.0, "site_moments_μB": {"Ti1": [0.93, -0.93, 0.66, -0.66]}, "with_spin_orbit": {"sizes_of_spin_moments_μB": {"Ti": {"from": 0.0, "to": 0.93}}}, "without_it_on_the_same_k_points": {"sizes_of_spin_moments_μB": {"Ti": {"from": 0.0, "to": 0.93}}}, "list_of_orders": [{"order": "the ground state's order (spins opposed in all of the Ti1–Ti1 pairs at 3.31 Å)", "energy_meV_per_magnetic_atom": -38}, {"order": "no moments", "energy_meV_per_magnetic_atom": 0}]}, "ground_state": {"method": "r²SCAN", "program": "dft", "energy_above_hull_meV_per_atom": 63}, "notes_on_the_results": {"notes": ["By their coarse meshes of k-points, the list's energies can be several meV off.", "Spins are opposed in all of the Ti1–Ti1 pairs at 3.31 Å and in 2/3 at 4.04 Å.", "This is the lowest state found from 19 collinear starts. The list's distances and energies, per magnetic atom, are from rougher runs with fewer k-points, on one structure close to the final one. With the two compared states relaxed and with the full k-points, this state lies 29 meV per magnetic atom below the state without moments. The atoms that count as magnetic here are half of the Ti.", "In its magnetic order, a distortion strains the crystal by up to 0.2%, which is averaged out in the structure that is given."]}}